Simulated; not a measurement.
{"formula": "Ti3TaGa2C2", "space_group": "P3m1", "property": "electric field gradients and quadrupole couplings", "method": {"name": "r²SCAN", "program": "dft", "known_error": "In our tests on 74 crystals, 83 quadrupole couplings of various elements lay typically 10% from the measured ones, and within 25% four times in five, though small ones can be far off."}, "notes": ["The gradients are for atoms at rest. Vzz is the tensor's principal value of largest size. A coupling is the size of eQVzz/h, for the isotope's tabulated quadrupole moment Q (Stone, IAEA, INDC(NDS)-0833, 2021). A site's number counts its element's sites in the structure's order.", "Spin–orbit coupling is left out, which can move the gradients at and beside Ta. In our tests it moved some heavy elements' by next to nothing, and Bi's in Bi₂Se₃ by over half."], "caution": "Some of these results are doubtful; see the notes after them.", "structure": {"cell": {"a": 3.07, "c": 13.438}, "sites": [["Ti", "1a", 0, 0, 0], ["Ti", "1a", 0, 0, 0.3256], ["Ti", "1b", "1/3", "2/3", 0.4962], ["Ta", "1b", "1/3", "2/3", 0.8216], ["Ga", "1a", 0, 0, 0.6569], ["Ga", "1b", "1/3", "2/3", 0.1631], ["C", "1c", "2/3", "1/3", 0.4107], ["C", "1c", "2/3", "1/3", 0.9158]], "relaxed_in": "r²SCAN", "starting_structure": "a calculated one from the Open Quantum Materials Database"}, "values": {"sites": {"Ti1": {"Vzz_1e21_V_per_m2": 1.41, "asymmetry": 0.0, "isotope": "49Ti", "quadrupole_coupling_size_MHz": 8.39, "highest_NQR_line_MHz": 1.8}, "Ti2": {"Vzz_1e21_V_per_m2": 1.97, "asymmetry": 0.0, "isotope": "49Ti", "quadrupole_coupling_size_MHz": 11.8, "highest_NQR_line_MHz": 2.52}, "Ti3": {"Vzz_1e21_V_per_m2": 2.12, "asymmetry": 0.0, "isotope": "49Ti", "quadrupole_coupling_size_MHz": 12.7, "highest_NQR_line_MHz": 2.71}, "Ta": {"Vzz_1e21_V_per_m2": 7.31, "asymmetry": 0.0, "isotope": "181Ta", "quadrupole_coupling_size_MHz": 561, "highest_NQR_line_MHz": 120}, "Ga1": {"Vzz_1e21_V_per_m2": -14.5, "asymmetry": 0.0, "Vzz_axis": "along c", "isotope": "69Ga", "quadrupole_coupling_size_MHz": 60.0, "highest_NQR_line_MHz": 30.0}, "Ga2": {"Vzz_1e21_V_per_m2": -15.6, "asymmetry": 0.0, "Vzz_axis": "along c", "isotope": "69Ga", "quadrupole_coupling_size_MHz": 64.5, "highest_NQR_line_MHz": 32.3}, "C1": {"Vzz_1e21_V_per_m2": 0.26, "asymmetry": 0.0}, "C2": {"Vzz_1e21_V_per_m2": 0.26, "asymmetry": 0.0}}}, "ground_state": {"method": "r²SCAN", "program": "dft", "energy_above_hull_meV_per_atom": 8, "magnetic_order": "none"}, "notes_on_the_results": {"notes": ["By Löwdin's projections, Ga1's p orbital along the axis of Vzz holds 1.05 electrons, and the two across it 0.66 each on average; Ga2's p orbital along the axis of Vzz holds 1.08 electrons, and the two across it 0.65 each on average. These counts move charge from anions to cations, so they compare only between sites with like neighbours, and to about 0.03 electron. In our tests such counts followed large changes of a gradient, but not always those of about 10%.", "At Ti1, Ti2, Ti3, Ta, C1 and C2, a coarser mesh of k-points may change the gradient by up to a quarter, or by 0.04 × 10²¹ V/m² where it is small.", "The remaining notes are on the crystal's structure and ground state.", "The crystal lies 8 meV per atom above another structure of this formula, one from our own calculations in space group Pmc2_1."]}, "run_times": {"this_property": ["r²SCAN single point with electric field gradients (8 atoms, 4,374 k-points): 26 s on 16 vCPUs (AMD EPYC).", "r²SCAN single point with electric field gradients (8 atoms, 1,764 k-points): 53 s on 4 vCPUs (AMD EPYC).", "r²SCAN single point (8 atoms, 972 k-points): 29 s on 4 vCPUs (AMD EPYC).", "Together these used 12 vCPU-minutes."]}}